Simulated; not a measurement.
{"formula": "Ti3Al5", "space_group": "Cmmm", "property": "optical response and colour of a metal", "method": {"name": "r²SCAN", "program": "dft", "known_error": "In our tests on 21 metals, its reflectance near 633 nm missed the measured one by 4 percentage points in the median, but by 19 to 28 in copper, TiN and AuAl₂, and in an earlier test by 38 in VN."}, "notes": ["The spectrum is that of independent particles, without local fields or spin–orbit coupling. The free electrons' damping isn't calculated, but taken as 0.1 eV. The transitions between bands are smeared by 0.1 eV, and their lifetimes, which would smooth peaks and dips, are left out.", "A reflectance is a flat surface's at normal incidence, and the colour is that of its mirror reflection in daylight. They and ε are means over polarisations. The film is free-standing and has that mean ε, and the sunlight is AM1.5G. The sphere is far smaller than the wavelength, and a value for a range is a mean over photon energy.", "These are the figures of the magnetic order that is given, and can change much with that order. The plasma energy and colour can be far off if the moments are false.", "The lowest plasmon is taken as the first energy at which ε₁ rises through zero with an ε₂ under 2, or under 5 if that zero is sharp. The strongest peak of energy loss can lie far higher. Over 8 eV ε₁ often grazes zero, so the plasmon can be many eV wide, and another zero could have counted. Its energy hasn't been tested against measurement."], "caution": "The crystal's structure or ground state is in some doubt; see the notes after the results.", "structure": {"cell": {"a": 7.928, "b": 8.216, "c": 3.9}, "sites": [["Ti", "2a", 0, 0, 0], ["Ti", "4h", 0.2574, 0, 0.5], ["Al", "2b", 0.5, 0, 0], ["Al", "4e", 0.25, 0.25, 0], ["Al", "4j", 0, 0.2427, 0.5]], "relaxed_in": "r²SCAN", "starting_structure": "a calculated one from the Alexandria database"}, "values": {"unscreened_plasma_energy_of_free_electrons_eV": 3.85, "least_unscreened_plasma_energy_over_polarisations_eV": 3.77, "polarisation_of_plasmon_and_onset": "none, as they are those of the mean ε", "lowest_plasmon_eV": 16.57, "interband_onset_eV": null, "reflectance_percent": {"450 nm": 51, "550 nm": 52, "633 nm": 55, "650 nm": 55}, "permittivity_at_633_nm": {"ε1": -1.2, "ε2": 19}, "interband_ε2": {"0.5 eV": 71, "0.75 eV": 49, "1 eV": 37, "1.25 eV": 30, "1.5 eV": 24, "2 eV": 19, "3 eV": 15, "5 eV": 12}, "plasmonic_quality_−ε1/ε2_at_633_nm": 0.06, "colour_CIELAB": {"L*": 77, "a*": 2, "b*": 2, "C*": 2}, "sunlight_absorbed_by_an_opaque_piece_percent": 41, "daylight_through_a_10_nm_film_percent": 25, "width_of_hyperbolic_range_eV": 0.0, "absorption_of_a_small_sphere_in_water_um2_per_um3": {"400 to 700 nm": 15, "700 to 1350 nm": 5.3}, "mean_interband_ε2_from_800_to_2500_nm": 40}, "ground_state": {"method": "r²SCAN", "program": "dft", "energy_above_hull_meV_per_atom": 38, "magnetic_order": "ferromagnetic"}, "notes_on_the_results": {"notes": ["The free electrons' plasma energy is 3.85 eV (4.0 along a, 3.8 along b and 3.8 along c). The mean ε₁ first rises through zero at 2.37 eV, but with an ε₂ of 17 that is too damped to count as a plasmon. The lowest zero that is sharp, or has little loss, is the plasmon at 16.57 eV.", "Up to 8 eV, the mean ε₂ of the transitions between bands has a local peak of 14 at 5.7 eV. It is already over 1 at 0.3 eV, the lowest energy that is looked at, so no onset is given. A clear window, in which it stays under 1 just above the plasmon, is looked for only where the plasmon lies under 5 eV.", "At 633 nm, by axis, ε is −2.7 + 21i along a, −3.2 + 18i along b and 2.2 + 20i along c. Depending on the polarisation, it reflects 57% along a, 56% along b and 52% along c, a contrast of 5 points.", "The absorption of a small sphere of it in water has no strong, clear peak between 0.5 and 5 eV, but rises to 39 μm² per μm³ by 5 eV. The sphere's plasmon needs ε₁ near −3.5 and a small ε₂.", "From 4.73 eV to 5.75 eV, ε₁ is negative for one polarisation and positive for another, and that is the widest of several such stretches. But to count as hyperbolic it has to be larger in size than ε₂ in both, and no such range is 0.05 eV wide. Within that stretch it comes nearest at 5.43 eV, where ε is −2.6 + 13i along a, 2.4 + 12i along b and −1.8 + 14i along c.", "The remaining notes are on the crystal's structure and ground state.", "Another structure of this formula, one from Alexandria in space group I4/mmm, lies 30 meV per atom below the crystal.", "DFT often gives a metal weak moments that the real one lacks, so this one's may not be real."]}, "run_times": {"this_property": ["r²SCAN single point with independent-particle optics (8 atoms, 672 k-points, 168-point k-mesh for the optics, 81 bands, k·p interpolation between the k-points, spin-polarised): 16 s on 16 vCPUs (AMD EPYC)."]}}